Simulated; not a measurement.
{"formula": "NbRhGe", "space_group": "Pnma", "property": "Bader charges", "method": {"name": "r²SCAN, with Bader's analysis of the density", "program": "our DFT code", "known_error": "In our tests on over 100 crystals, our DFT code's and VASP's mean charges of an element differed by 0.01 e in the median, and by about 0.3 e at most, in perchlorates, where our DFT code's match a calculation with all the electrons."}, "notes": ["A Bader charge is not an oxidation state: in a salt it's usually smaller, and in an alloy it also counts how the atoms share the space.", "Our own script averages the atoms' charges, and gives any maximum of the density on a bond between two like atoms of a non-metal or metalloid to those atoms.", "Electrons between the atoms, as in an electride, count as an atom's unless the density has a maximum there."], "values": {"mean_charges_e": {"Nb": 1.23, "Rh": -0.81, "Ge": -0.42}, "mean_basin_volumes_Å3": {"Nb": 14.3, "Rh": 16.9, "Ge": 14.9}}, "structure": {"cell": {"a": 6.471, "b": 3.838, "c": 7.434}, "sites": [["Nb", "4c", 0.0275, 0.25, 0.1784], ["Rh", "4c", 0.1431, 0.25, 0.562], ["Ge", "4c", 0.261, 0.25, 0.8761]], "relaxed_in": "r²SCAN", "starting_structure": "a calculated one from the Materials Project"}, "ground_state": {"method": "r²SCAN", "program": "our DFT code", "energy_above_hull_meV_per_atom": 0, "magnetic_order": "none"}, "run_times": {"this_property": ["Our DFT code, r²SCAN single point with Bader charges (12 atoms, 480 k-points): 41 s on 4 vCPUs (AMD EPYC)."]}}